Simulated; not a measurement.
{"formula": "Ba2SiO4", "space_group": "Pnma", "property": "quasiparticle band gap", "method": {"name": "G₀W₀ from r²SCAN, without phonons or spin–orbit coupling, but for the values that name the coupling", "program": "dft", "known_error": "In our tests on 11 crystals to which it gave over 7 eV, G₀W₀ from r²SCAN missed the measured band gap by 0.45 eV on average and by up to 0.9, and was too wide in all five oxides and too narrow in three of four fluorides."}, "notes": ["Those differ slightly, which adds to the error of any difference between the runs, and can by itself fail a check.", "For the gap with spin–orbit coupling, each band edge is moved as the coupling moves it in r²SCAN.", "Excitons absorb light below this gap: by some tens of meV in a covalent semiconductor, by up to several tenths of an eV in an oxide, and by 1 to 4 eV where molecular ions or separate groups, such as NO₂⁻ or VO₄³⁻, hold them.", "The DFT code gives the quasiparticle levels, and our own scripts extrapolate them in plane waves and k-points and interpolate them onto a denser mesh of k-points.", "Coordinates of k are in the reciprocal axes of the conventional cell."], "caution": "Some of these results are doubtful; see the notes after them.", "structure": {"cell": {"a": 7.521, "b": 5.802, "c": 10.257}, "sites": [["Ba", "4c", 0.0086, 0.25, 0.1943], ["Ba", "4c", 0.3389, 0.25, 0.9155], ["Si", "4c", 0.272, 0.25, 0.5794], ["O", "4c", 0.1941, 0.25, 0.4291], ["O", "4c", 0.4885, 0.25, 0.584], ["O", "8d", 0.1929, 0.0189, 0.6498]], "relaxed_in": "r²SCAN", "starting_structure": "a calculated one from the Materials Project"}, "values": {"band_gap_eV": 7.48, "gap_type": "direct, or nearly so", "valence_top_at": "Γ", "conduction_bottom_at": "Γ", "least_direct_gap_eV": 7.48, "numerical_error_eV": 0.11, "quasiparticle_weight_at_valence_top": 0.78, "quasiparticle_weight_at_conduction_bottom": 0.85, "gap_between_the_same_states_in_r²SCAN_eV": 5.4, "gap_between_the_same_states_with_bare_exchange_eV": 15.0, "band_gap_with_spin_orbit_eV": 7.48, "least_direct_gap_with_spin_orbit_eV": 7.48}, "ground_state": {"method": "r²SCAN", "program": "dft", "energy_above_hull_meV_per_atom": 0, "band_gap_eV": 5.4, "magnetic_order": "none"}, "notes_on_the_results": {"notes": ["Other k-points, in another valley or along a flat band, lie so near an edge in energy that whether the gap is direct is too close to tell. Taken at face value, the valence band is 0.02 eV lower at a point near k = (0, 0.22, 0.18) than at Γ.", "On 16 k-points, with the screening and the empty bands cut off at 100 eV, G₀W₀'s gap is an unconverged 6.87 eV. Extrapolating the mesh, from 8 and 16 points, changes that by 0.00 eV. Extrapolating the basis, by runs with harder PAW files and cutoffs of up to 260 eV on a coarser mesh, and by a remainder that is fitted to higher cutoffs in small cells, changes it by +0.61 eV. The numerical error is about ±0.11 eV, mostly from the basis.", "Spin–orbit coupling changes r²SCAN's gap by under 0.02 eV."]}, "run_times": {"this_property": ["G₀W₀@r²SCAN quasiparticle energies with their ground state, 2 runs (28 atoms, 1,112 bands, 100 eV screening cutoff): 31 s (8 k-points) and 54 s (16 k-points) on 16 vCPUs (AMD EPYC).", "G₀W₀@r²SCAN quasiparticle energies with their ground state (28 atoms, 2 k-points, 1,112 bands, 100 eV screening cutoff): 32 s on 4 vCPUs (AMD EPYC).", "G₀W₀@r²SCAN quasiparticle energies with their ground state, 2 runs (28 atoms, 2 k-points): 2.1 min (1,190 bands, 105 eV screening cutoff) and 10 min (2,250 bands, 165 eV screening cutoff) on 16 vCPUs.", "G₀W₀@r²SCAN quasiparticle energies with their ground state (28 atoms, 2 k-points, 4,357 bands, 260 eV screening cutoff): 17 min on 60 vCPUs (Intel Xeon).", "r²SCAN single point with band energies (28 atoms, 24 k-points, bands at 2 k-points): 19 s on 4 vCPUs (AMD EPYC).", "r²SCAN+SOC single point with band energies (28 atoms, 24 k-points, with a search for the band edges over many further k-points): 50 s on 16 vCPUs (Intel Xeon).", "Together these used 21 vCPU-hours."]}}